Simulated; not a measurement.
{"formula": "ZnCrRhO4", "space_group": "Imma", "property": "effective masses", "method": {"name": "r²SCAN+U without spin–orbit coupling or phonons, as the bare bands' conductivity masses, averaged over each edge's carriers at 300 K", "program": "The DFT code and BoltzTraP2 26.3.1", "known_error": "We have no test on magnets, whose masses depend strongly on the functional and the U."}, "notes": ["A carrier's mass is the harmonic mean over directions.", "The distance to the next band is the least at one k-point, among the states within 0.1 eV of the edge.", "The moments are held in their order, which a real crystal may have lost at 300 K. Another order, even of nearly the same energy, can halve or double a heavy mass.", "These masses can depend strongly on the U, and with the same U two codes differed by a quarter in one of our tests. Real carriers in such a crystal may hop as small polarons, which are left out.", "The remaining notes are on the crystal's structure and ground state.", "In our tests on oxides, the gap in r²SCAN with a U missed measured ones by 0.5 eV on average, and was about as often too wide as too narrow.", "r²SCAN+U can choose the wrong magnetic order, or give one to a crystal that really has none."], "caution": "Some of these results are doubtful; see the notes after them.", "values": {"electron_mass_mₑ": 0.7, "electron_masses_by_direction_mₑ": {"along a": 0.64, "along c": 0.66, "along b": 0.82}, "electron_density_of_states_mass_mₑ": 0.68, "effective_density_of_conduction_states_at_300_K_per_cm3": 1.4e+19, "distance_to_the_next_conduction_band_of_its_spin_eV": 0.56, "hole_mass_mₑ": 2.1, "hole_masses_by_direction_mₑ": {"along c": 1.7, "along b": 1.8, "along a": 3.4}, "hole_density_of_states_mass_mₑ": 2.0, "effective_density_of_valence_states_at_300_K_per_cm3": 7.3e+19, "distance_to_the_next_valence_band_of_its_spin_eV": 0.2}, "structure": {"cell": {"a": 5.887, "b": 6.036, "c": 8.395}, "sites": [["Zn", "4e", 0, 0.25, 0.6299], ["Cr", "4c", 0.25, 0.25, 0.25], ["Rh", "4a", 0, 0, 0], ["O", "8h", 0, 0.0254, 0.2444], ["O", "8i", 0.2333, 0.25, 0.013]], "relaxed_in": "r²SCAN+U (U = 1 eV on Cr)", "starting_structure": "a calculated one from the Alexandria database"}, "ground_state": {"method": "r²SCAN+U", "program": "dft", "energy_above_hull_meV_per_atom": 0, "magnetic_order": "antiferromagnetic"}, "notes_on_the_results": {"notes": ["The gap of these bands, 1.49 eV, is well under HSE06's, 3.02, but HSE06 can overstate the gaps of such compounds, so either may be the nearer.", "The magnetic cell is twice as large as the crystal's primitive cell. That folds the bands, so the next band can be the same one, brought from another wavevector."]}, "run_times": {"this_property": ["r²SCAN+U single point with band energies, 6 runs (28 atoms, 160 k-points, spin-polarised): from 15 s (bands at 6 k-points) to 1.8 min (bands at 320 k-points) on 16 vCPUs (AMD EPYC), summing to 7.0 min.", "BoltzTraP2, band interpolation and Boltzmann transport (28 atoms, 16 bands, 580 irreducible k-points): 27 s on 4 vCPUs (Intel Xeon).", "Together these used 1.9 vCPU-hours."]}}